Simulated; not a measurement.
{"formula": "VCr2Si6", "space_group": "C222", "property": "magnetic ordering temperature, exchange couplings and magnons", "method": {"name": "r²SCAN linear response, with a classical Monte Carlo", "program": "The DFT code and UppASD 6.0.2"}, "notes": ["The spins are turned slightly, with all the electrons free to relax, and the energy is mapped on E = −Σ J e·e over pairs of unit vectors, so a positive J favours parallel spins.", "The Curie–Weiss temperature is much rougher than an ordering temperature, and can have the wrong sign where couplings compete.", "A coupling's neighbours are the number of such pairs that an atom of its first site has, on average.", "The remaining notes are on the crystal's structure and ground state.", "r²SCAN puts the magnetic metals Cr, Fe and Co too low in energy beside many of their compounds, so one that has been made can seem unstable, most of all where that element is among its competing phases."], "caution": "Some of these results are doubtful; see the notes after them.", "values": {"curie_temperature_K": 60, "mean_field_temperature_K": 83, "curie_weiss_temperature_K": 83, "model_keeps_the_order": true, "magnon_bandwidth_meV": 153, "mean_spins_with_what_they_induce_μB": {"Cr": 0.49}, "chief_couplings": [{"pair": "Cr–Cr", "distance_Å": 3.03, "neighbours": 2, "J_meV": 4.38}, {"pair": "Cr–Cr", "distance_Å": 4.35, "neighbours": 2, "J_meV": -2.23}, {"pair": "Cr–Cr", "distance_Å": 4.43, "neighbours": 2, "J_meV": 1.75}, {"pair": "Cr–Cr", "distance_Å": 4.43, "neighbours": 2, "J_meV": -0.37}, {"pair": "Cr–Cr", "distance_Å": 4.44, "neighbours": 2, "J_meV": 0.66}, {"pair": "Cr–Cr", "distance_Å": 4.79, "neighbours": 2, "J_meV": 2.72}, {"pair": "Cr–Cr", "distance_Å": 5.71, "neighbours": 2, "J_meV": 2.6}]}, "structure": {"cell": {"a": 4.445, "b": 7.657, "c": 6.301}, "sites": [["V", "2a", 0, 0, 0], ["Cr", "4k", 0.25, 0.25, 0.6635], ["Si", "4g", 0, 0.3349, 0], ["Si", "8l", 0.2461, 0.4175, 0.334]], "relaxed_in": "r²SCAN", "starting_structure": "a calculated one from the Materials Project"}, "ground_state": {"method": "r²SCAN", "program": "dft", "energy_above_hull_meV_per_atom": 25, "magnetic_order": "ferromagnetic", "kind_of_order_is_decided_in_this_method": false}, "notes_on_the_results": {"notes": ["In this calculation it is a metal. The moment on V (0.21 μB) counts as induced, and not as a spin. Induced moments are by Hirshfeld's partitioning.", "All of one atom's couplings add up to: Cr +21.4 meV. The model fades them out between 12 and 24 Å, and each sum is of the faded ones, though the chief couplings are given whole.", "In the model this order is stable against every small turn, so no spiral, canting or other order lies lower.", "In one direction its order has next to no stiffness, since its layers or chains are hardly coupled or since couplings cancel, and a lone layer or chain of such spins never quite orders. So the Monte Carlo's figure is only an estimate: the temperature at which the order spreads across the finite sample that was simulated, or across one of its layers. Whether and where the real crystal orders would depend on its anisotropy and on quantum fluctuations, which are left out. Couplings that oppose this order cancel 35% of those that favour it. The Monte Carlo's figure is sensitive to errors in that share.", "The magnons are from linear spin-wave theory without anisotropy, and the long waves' energy doesn't go as the square of their wavevector, so no stiffness is given for them. The higher magnons would be broadened by the electrons' spin flips. The model holds these small moments at a fixed size, so its magnons may be far off.", "The response is on a k-mesh of 968 points, with a smearing of 0.1 eV.", "Moments this small change their size as they turn, which the model leaves out, so the temperatures may be wrong by a factor of two or more.", "A metal's distant couplings converge slowly. In our test on 142 metals of up to 16 atoms, by the force theorem, a k-mesh 1.5 times as fine, with the couplings faded out by 36 Å, changed the mean-field temperature by a median 1%. It changed those stiffnesses and magnon speeds that we would give as values by a median 3%, and one in ten by over 14%, and it reversed the order's stability against small turns in 9 of the metals.", "The remaining notes are on the crystal's structure and ground state.", "The magnetic order is undecided, since the lowest states are too close to rank with confidence. DFT often gives a metal weak moments that the real one lacks, so this one's may not be real."]}, "run_times": {"this_property": ["r²SCAN single point (9 atoms, 144 k-points, spin-polarised, light settings): 12 s on 4 vCPUs (AMD EPYC).", "r²SCAN single point with exchange couplings (9 atoms, 968 k-points, spin-polarised): 17 min on 8 vCPUs (Intel Xeon).", "UppASD, classical Heisenberg Monte Carlo temperature scan with the model's ground state and spin waves (2 spins and 1,088 couplings per cell, supercells of some thousands of spins): 10 min on 2 vCPUs (AMD EPYC).", "Together these used 2.6 vCPU-hours."]}}